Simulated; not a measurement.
{"formula": "AgO", "space_group": "I4_1/a", "property": "infrared spectrum", "method": {"name": "r²SCAN, from the harmonic vibrations at Γ and the Born charges", "program": "dft", "known_error": "In our tests of r²SCAN on 200 measured infrared and Raman lines of 41 crystals, half of the frequencies were within 1.6% and nine in ten within 7%, soft ones worst, but no intensity was compared with a measurement."}, "notes": ["By symmetry, the optical modes are 3Ag + 3Bg + 3Eg, seen in Raman spectra alone; 8Au + 8Eu, seen in infrared spectra alone; and 9Bu, seen in neither.", "Only a few kinds of bond are examined in naming a mode's motion, so it may also stretch others.", "The lines are at their harmonic, transverse frequencies. Stability away from Γ wasn't calculated. Intensities are areas, averaged over directions and for a mole of the formula as it's written. A relative one has the largest as 100, and is null where symmetry forbids the line. Brackets give the direction of the field that is absorbed. Only the main shares of the kinetic energy are given."], "caution": "Some of these results are doubtful; see the notes after them.", "values": {"infrared_active_lines": 16, "strongest_line_cm-1": null}, "structure": {"origin_choice": 2, "cell": {"a": 6.829, "c": 9.225}, "sites": [["Ag", "8c", 0, 0, 0], ["Ag", "8d", 0, 0, 0.5], ["O", "16f", 0.0836, 0.009, 0.2112]], "relaxed_in": "r²SCAN", "starting_structure": "a measured one from the Crystallography Open Database"}, "ground_state": {"method": "r²SCAN", "program": "dft", "energy_above_hull_meV_per_atom": 0, "magnetic_order": "none"}, "notes_on_the_results": {"notes": ["In r²SCAN the gap is only 0.24 eV, under the 0.3 eV that we ask of an infrared spectrum. So the spectrum's numbers are only as calculated, and none but the number of lines counts as a value.", "The second strongest line, at 552 cm⁻¹, is 99% as strong as the strongest, so a small error could make them change places.", "The Born charges, as means over directions and each element's atoms, are 1.71 for Ag and −1.71 for O. A line's dipole needn't follow from the mean Born charges, since their principal values run from 0.55 to 3.65 for Ag and from −3.15 to −0.85 for O.", "The remaining notes are on the crystal's structure and ground state.", "In r²SCAN, a gap as narrow as this crystal's is often half the real one, or less."]}, "run_times": {"this_property": ["r²SCAN DFPT Γ-point phonons, permittivity and Born charges with their ground state (16 atoms, 192 k-points, further k-points of its own for the field's response): 2.1 min on 16 vCPUs (AMD EPYC)."]}}